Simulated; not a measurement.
{"title": "Dissociative adsorption, on bare Pd(111): NH₃ dissociates at a bond to H", "sort": "dissociative adsorption", "process": "Steps of this sort occur in chemical vapour and atomic layer deposition. These molecules and this surface are one of many combinations that were calculated for comparison, and need not be a working process.", "equation": "NH₃ → NH₂* + H*", "notation": "A star marks what is bound to the surface.", "surface": "bare Pd(111)", "molecules": ["NH₃, ammonia"], "series": [{"series": "on several surfaces: NH₃ dissociates at a bond to H", "what_changes": "the surface", "here": "bare Pd(111)"}, {"series": "on bare Pd(111): HY dissociates at a bond to H", "what_changes": "the molecule HY", "here": "NH₃"}], "method": {"slab": "The slab was cut from the bulk crystal, with 4 atomic layers. The lowest 2 are held at the bulk's places. The cell has r²SCAN+rVV10's own lattice constants. For this record DFT relaxed all but the 32 held atoms of the slab's 64 (Pd₆₄), in a periodic cell of 11.00 by 11.00 Å at 120° (1.05 nm²) that is 22.5 Å high.", "dft": "Plane-wave PAW DFT in our DFT code, with a cutoff of 510 eV (around which the plane waves fade out), a 3×3 mesh of k-points shifted from Γ by 0.5 and 0.5 of a step, Gaussian smearing of 0.2 eV and a dipole correction. Each gas is one molecule in a box, at the same cutoff. Structures were converged on r²SCAN+rVV10's own forces, to 0.03 eV/Å unless a doubt says otherwise, by our optimiser, in which a learned potential only chooses the next point. Each energy is then a single point with a search for lower electronic states, magnetic ones included. That search keeps the metal's magnetic order.", "search": "Paths were searched with the potential PET-MAD (PET-MAD-S 1.6, learned from r²SCAN without spin), with D3(BJ) added. From 2 choices of reacting atoms it relaxed 200 poses with the bonds half made, tried to climb from 13 of them to saddles, and drove the bonds from 20 other starts, and found 29 paths, repeats included. The choices were of these sorts: over one Pd atom; with the molecule's H brought to a Pd atom bonded to nine Pd, and its N to a Pd atom bonded to nine Pd. A second learned potential made 131 further searches for saddles and relaxed 200 poses of the adsorbed gas. 8 of the lowest paths were then tried in DFT. The record gives one that runs downhill from the gas if there is one, and otherwise the lowest, preferring those without side reactions. Each saddle has a negative curvature in DFT, and was followed down on both sides. A lower path, or another reaction altogether, may exist. Any barrier between the gas and the path's start wasn't searched for in DFT.", "zero_point_terms": "They are harmonic, from the vibrations of 5 atoms at and around the reacting bonds, with all the others held. Each is for r²SCAN+rVV10's own states, and needn't suit a method whose value is between others."}, "known_errors": ["This sort of step missed our check against measurements. Against 10 barriers from the gas to the dissociation of H₂, CH₄ and NH₃ on elemental metals, derived from experiments, r²SCAN+rVV10 was off by 0.34 eV on average (55% of their mean size), and too low in 9. Of 24 differences over 0.3 eV between those cases, r²SCAN+rVV10 had the right sign in 24, and was off by 0.26 eV (35%) on average. Most of the references are for a rigid face, where ours relaxes. That of H₂ on Ru is on the way in from the gas, where ours is a later saddle. No precursor was checked.", "In 97 random steps of this kind, searched with one potential, a second search with twice the tries found a path more than 0.1 eV lower, or one with no barrier, in 16, where barriers averaged 0.9 eV. Three slower ones hadn't ended, and neither search can find a mechanism that wasn't among its routes.", "On our structures, mostly of non-metals, VASP's single points repeated 133 of r²SCAN+rVV10's barriers to 0.008 eV on average (1% of their mean size), and 159 reaction energies to 0.012 eV (1%). A finer k-mesh moved such values by under 0.01 eV on average (under 1%), and by 0.17 eV at most.", "Energies are electronic ones, extrapolated to no smearing, with no zero-point, thermal or entropy terms and no spin–orbit coupling. They hold for this slab and coverage, and the slab's size wasn't varied for this case."], "doubts": ["Some of these results are doubtful; see the notes after them."], "reacting_bonds": {"site_and_mechanism": "over one Pd atom (as the search began, since a pair that it drew together doesn't meet on the path)", "bonds_to_break": ["H66–N65"], "pairs_that_the_search_drew_together": ["H66–Pd53", "N65–Pd53"]}, "outcome": "One saddle was found on the path.", "values": [{"quantity": "barrier", "definition": "The energy of the saddle less that of the path's start.", "eV": {"r²SCAN+rVV10": 1.6, "rev-vdW-DF2": 1.5, "RPBE": 1.61}, "agreement": "The slab's 2 methods with dispersion span 0.10 eV, or 6% of r²SCAN+rVV10's value.", "zero_point_term_to_add_eV": {"r²SCAN+rVV10": -0.27}}, {"quantity": "saddle's energy from the gas", "definition": "The energy of the saddle less that of the reactants apart. It's negative where the saddle lies below the gas's level.", "eV": {"r²SCAN+rVV10": 0.55, "rev-vdW-DF2": 0.52, "RPBE": 1.17}, "zero_point_term_to_add_eV": {"r²SCAN+rVV10": -0.16}}, {"quantity": "reverse barrier", "definition": "The energy of the saddle less that of the path's end.", "eV": {"r²SCAN+rVV10": 1.18, "rev-vdW-DF2": 1.1, "RPBE": 0.99}, "agreement": "The slab's 2 methods with dispersion span 0.08 eV, or 7% of r²SCAN+rVV10's value.", "zero_point_term_to_add_eV": {"r²SCAN+rVV10": -0.1}}, {"quantity": "adsorption energy", "definition": "The energy of the path's start less that of the reactants apart. It's negative where the gas binds, before it reacts. Only places near the reacting sites were searched.", "eV": {"r²SCAN+rVV10": -1.05, "rev-vdW-DF2": -0.98, "RPBE": -0.43}, "zero_point_term_to_add_eV": {"r²SCAN+rVV10": 0.1}}, {"quantity": "reaction energy", "definition": "The energy of the path's end less that of the reactants apart. It's negative where the step releases energy. The product is the minimum in which this path ends, and may not be the lowest.", "eV": {"r²SCAN+rVV10": -0.64, "rev-vdW-DF2": -0.58, "RPBE": 0.19}, "zero_point_term_to_add_eV": {"r²SCAN+rVV10": -0.06}}], "rate_constants": {"about": "log₁₀ of rates in s⁻¹ over one saddle at one site, by harmonic transition-state theory. Each takes its method's energies, and r²SCAN+rVV10's quantum vibrations of the atoms that the zero-point terms cover, with those under 50 cm⁻¹ raised to that. The spread is that of the methods with dispersion. It isn't the whole error, since tunnelling, other paths, anharmonic motion and the other atoms' entropy are left out. None is given where a barrier is too low for the theory, or from a molecule that the method binds by under 3kT. They haven't been checked against measurements, and aren't rates of growth or etching.", "tables": [{"of": "From the gas over the saddle. It's for a free site and an ideal gas at 1 Torr, and holds while adsorbed molecules mostly desorb again. None is given where they would mostly fill the site.", "rates": [{"celsius": 200, "log10_per_second": {"r²SCAN+rVV10": null, "rev-vdW-DF2": -1.1, "RPBE": -8.0}}, {"celsius": 300, "log10_per_second": {"r²SCAN+rVV10": -0.6, "rev-vdW-DF2": -0.4, "RPBE": -6.1}, "spread_in_decades": 0.2}, {"celsius": 400, "log10_per_second": {"r²SCAN+rVV10": 0.0, "rev-vdW-DF2": 0.2, "RPBE": -4.7}, "spread_in_decades": 0.2}]}, {"of": "From the path's start over the saddle. The molecule can desorb instead, so this doesn't rank gases by how readily they react.", "rates": [{"celsius": 100, "log10_per_second": {"r²SCAN+rVV10": -5.6, "rev-vdW-DF2": -4.3, "RPBE": -5.7}, "spread_in_decades": 1.3}, {"celsius": 200, "log10_per_second": {"r²SCAN+rVV10": -1.7, "rev-vdW-DF2": -0.7, "RPBE": -1.8}, "spread_in_decades": 1.0}, {"celsius": 300, "log10_per_second": {"r²SCAN+rVV10": 0.9, "rev-vdW-DF2": 1.7, "RPBE": 0.8}, "spread_in_decades": 0.8}, {"celsius": 400, "log10_per_second": {"r²SCAN+rVV10": 2.7, "rev-vdW-DF2": 3.4, "RPBE": 2.6}, "spread_in_decades": 0.7}]}, {"of": "Backwards from the path's end over the saddle.", "rates": [{"celsius": 100, "log10_per_second": {"r²SCAN+rVV10": -1.2, "rev-vdW-DF2": -0.1, "RPBE": 1.4}, "spread_in_decades": 1.1}, {"celsius": 200, "log10_per_second": {"r²SCAN+rVV10": 2.1, "rev-vdW-DF2": 3.0, "RPBE": 4.1}, "spread_in_decades": 0.9}, {"celsius": 300, "log10_per_second": {"r²SCAN+rVV10": 4.2, "rev-vdW-DF2": 4.9, "RPBE": 5.9}, "spread_in_decades": 0.7}, {"celsius": 400, "log10_per_second": {"r²SCAN+rVV10": 5.7, "rev-vdW-DF2": 6.3, "RPBE": 7.2}, "spread_in_decades": 0.6}]}]}, "notes": ["A separate search over sites and conformers found no product of this equation alone that lies more than 0.05 eV below this path's.", "In rev-vdW-DF2 the atoms' moments differ much from r²SCAN+rVV10's in the surface before the step, the path's start, the saddle and the path's end.", "In RPBE the atoms' moments differ much from r²SCAN+rVV10's in the surface before the step, the path's start, the saddle and the path's end."], "states": {"about": "All of these are r²SCAN+rVV10's, unless a key names another method. An atom's number is its place in the cell, and a bonded neighbour is any atom within about 1.3 times the sum of the covalent radii, which at a saddle can be a mere contact. Energies count from the surface before the step, with any arriving gas far away. An imaginary wavenumber is from DFT's curvature along a direction that the optimiser's model gave, so its size is a lower limit. Stiff vibrations are the harmonic ones above 1300 cm⁻¹, of the atoms around the reacting bonds alone. Atoms' moments are Hirshfeld's. Where a molecule has no bound empty level, its LUMO is a state of its box. A d band's centre is taken from 10 eV below the Fermi level to 5 eV above. The dipole is the whole cell's, and is positive where its positive end is on top.", "in_order": [{"state": "the surface before the step", "is": "a minimum", "bonded_neighbours_Å": {"Pd53": "9 Pd at 2.75 to 2.76"}, "bader_charges_e": {"Pd53": -0.04}, "moments_muB": {"cell": 25.02, "Pd53": 0.33}, "work_function_eV": 5.27, "d_band_centres_from_the_fermi_level_eV": {"Pd53": -1.94}, "cell's_moment_by_method_muB": {"r²SCAN+rVV10": 25.0, "rev-vdW-DF2": 0.0, "RPBE": 0.0}, "dipole_e_Å": 0.0}, {"state": "the arriving gas", "is": "a molecule of NH₃", "lengths_Å": {"H66–N65": 1.01}, "stiff_vibrations_per_cm": [1669, 1671, 3472, 3592, 3593], "bonded_neighbours_Å": {"N65": "H67 1.01, H66 1.01, H68 1.01", "H66": "N65 1.01"}, "bader_charges_e": {"N65": -1.05, "H66": 0.35}, "homo_lumo_gap_eV": {"r²SCAN+rVV10": 6.23}}, {"state": "the path's start", "is": "a minimum", "energy_eV": -1.05, "lengths_Å": {"H66–N65": 1.01, "H66–Pd53": 2.66, "N65–Pd53": 2.15}, "stiff_vibrations_per_cm": [1630, 1631, 3443, 3566, 3570], "bonded_neighbours_Å": {"Pd53": "N65 2.15, 9 Pd at 2.77 to 2.81", "N65": "H68 1.01, H67 1.01, H66 1.01, Pd53 2.15", "H66": "N65 1.01"}, "bader_charges_e": {"Pd53": 0.12, "N65": -1.04, "H66": 0.41, "sum over the atoms from the gas": 0.18}, "moments_muB": {"cell": 24.64, "Pd53": 0.29, "N65": 0.02, "H66": 0.0}, "work_function_eV": 4.35, "dipole_e_Å": 0.53}, {"state": "the saddle", "is": "a saddle", "energy_eV": 0.55, "lengths_Å": {"H66–N65": 1.77, "H66–Pd53": 2.46, "N65–Pd53": 2.0}, "imaginary_wavenumber_per_cm": 786, "stiff_vibrations_per_cm": [1457, 3448, 3574], "bonded_neighbours_Å": {"Pd53": "N65 2.00, 9 Pd at 2.74 to 2.83", "N65": "H67 1.01, H68 1.01, Pd53 2.00", "H66": "Pd49 1.75, Pd54 1.75"}, "bader_charges_e": {"Pd53": 0.2, "N65": -0.99, "H66": 0.08, "sum over the atoms from the gas": -0.14}, "moments_muB": {"cell": 23.55, "Pd53": 0.11, "N65": 0.0, "H66": 0.0}, "work_function_eV": 4.91, "dipole_e_Å": 0.21, "other_bonds_since_the_reactants": "Pd49–H66 and Pd54–H66 formed"}, {"state": "the path's end", "is": "a minimum", "energy_eV": -0.64, "lengths_Å": {"H66–N65": 4.53, "H66–Pd53": 3.25, "N65–Pd53": 2.05}, "stiff_vibrations_per_cm": [1508, 3441, 3533], "bonded_neighbours_Å": {"Pd53": "N65 2.05, 9 Pd at 2.75 to 2.84", "N65": "H68 1.02, H67 1.02, Pd56 2.05, Pd53 2.05", "H66": "Pd49 1.79, Pd54 1.80, Pd50 1.80"}, "bader_charges_e": {"Pd53": 0.16, "N65": -1.0, "H66": -0.11, "sum over the atoms from the gas": -0.33}, "moments_muB": {"cell": 23.0, "Pd53": 0.15, "N65": 0.03, "H66": 0.0}, "work_function_eV": 4.85, "dipole_e_Å": 0.24, "other_bonds_since_the_reactants": "Pd49–H66, Pd50–H66, Pd54–H66 and Pd56–N65 formed"}]}, "structures": {"about": "Positions in Å of the reacting groups and the atoms that hold them, with the vacuum along +z. The slab is periodic in its plane, so two bonded atoms may be printed a cell apart. The minima and saddles are r²SCAN+rVV10's.", "the path's start": "Pd49 -0.01 6.35 12.72; Pd50 -1.37 8.73 12.73; Pd53 2.76 6.35 12.82; Pd54 1.37 8.75 12.72; Pd56 4.14 3.95 12.72; N65 2.75 6.35 14.97; H66 1.92 6.83 15.30; H67 2.75 5.40 15.31; H68 3.57 6.84 15.31", "the saddle": "Pd49 -0.02 6.36 12.77; Pd50 -1.40 8.75 12.73; Pd53 2.78 6.34 12.81; Pd54 1.36 8.76 12.77; Pd56 4.14 3.96 12.74; N65 2.19 6.68 14.68; H66 0.84 7.45 13.82; H67 1.96 5.85 15.21; H68 2.80 7.30 15.21", "the path's end": "Pd49 -0.03 6.32 12.77; Pd50 -1.40 8.74 12.76; Pd53 2.73 6.34 12.82; Pd54 1.39 8.74 12.77; Pd56 4.11 3.93 12.82; N65 3.52 5.19 14.32; H66 -0.01 7.93 13.55; H67 2.82 4.79 14.94; H68 4.25 5.60 14.88"}, "notes_on_the_results": {"doubts": ["r²SCAN+rVV10 makes this slab magnetic, which is probably an artefact of the functional, and an adsorbate that quenches its moments pays for that."]}, "run_times": ["search for the step's paths with the learned potential PET-MAD and D3(BJ) (68 atoms): 2,194 s on 16 vCPUs (AMD EPYC).", "first guesses at the step's saddles with the learned potential PET-MAD and D3(BJ) (68 atoms): 191 s on 16 vCPUs (AMD EPYC).", "searches for saddles and their ends with a learned potential, and not DFT, 3 runs (68 atoms): 8 to 182 s each on one shared H100.", "turning groups about their bonds, with no energies: 2 s on 4 vCPUs (AMD EPYC).", "relaxations with a learned potential, and not DFT, 2 runs (68 atoms): 12 to 45 s each on one shared H100.", "checks of the proposed structures with the learned potential PET-MAD and D3(BJ), 2 runs (68 atoms): 18 to 57 s each on 8 vCPUs (AMD EPYC, Intel Xeon).", "r²SCAN+rVV10 relaxation in our DFT code, with the learned potential PET-MAD choosing the steps, 6 runs (64 to 68 atoms): 630 to 1,353 s each on 16 vCPUs (Intel Xeon).", "r²SCAN+rVV10 single point in our DFT code, with a search for lower electronic states, 9 runs (64 to 68 atoms): 409 to 1,238 s each on 16 vCPUs (AMD EPYC, Intel Xeon, Intel Xeon 6975P-C).", "r²SCAN+rVV10 relaxation of a molecule in our DFT code, with the learned potential PET-MAD choosing the steps (4 atoms): 14 s on 8 vCPUs (AMD EPYC).", "r²SCAN+rVV10 single point of a molecule in our DFT code, with a search for lower electronic states (4 atoms): 14 s on 8 vCPUs (AMD EPYC).", "r²SCAN+rVV10 search for saddles and their ends in our DFT code, with the learned potential PET-MAD choosing the steps (68 atoms): 7,057 s on 16 vCPUs (AMD EPYC).", "search for the lowest product with the learned potential PET-MAD and D3(BJ) (68 atoms): 370 s on 16 vCPUs (AMD EPYC).", "rev-vdW-DF2 single point of a molecule in our DFT code, with a search for lower electronic states (4 atoms): 11 s on 8 vCPUs (AMD EPYC).", "RPBE single point of a molecule in our DFT code, with a search for lower electronic states (4 atoms): 7 s on 8 vCPUs (AMD EPYC).", "rev-vdW-DF2 single point in our DFT code, with a search for lower electronic states (64 atoms): 165 s on 16 vCPUs (AMD EPYC).", "RPBE single point in our DFT code, with a search for lower electronic states (64 atoms): 376 s on 16 vCPUs (Intel Xeon).", "rev-vdW-DF2 single points on 3 structures in our DFT code, with a search for lower electronic states (68 atoms): 1,243 s on 16 vCPUs (Intel Xeon).", "RPBE single points on 3 structures in our DFT code, with a search for lower electronic states (68 atoms): 1,650 s on 16 vCPUs (Intel Xeon).", "r²SCAN+rVV10 force constants by finite differences in our DFT code, 4 runs (64 to 68 atoms): 639 to 4,390 s each on 16 vCPUs (AMD EPYC, Intel Xeon).", "r²SCAN+rVV10 force constants by finite differences in our DFT code (4 atoms): 47 s on 8 vCPUs (AMD EPYC)."]}